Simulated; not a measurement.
{"title": "First ligand exchange, on β-Si₃N₄(0001) with 6.0 NH₂ and 6.0 NH per nm²: Si(NCO)₄ binds at N–H and loses NCO as HNCO", "sort": "first ligand exchange", "process": "Steps of this sort occur in a precursor's half-cycle of atomic layer deposition. These molecules and this surface are one of many combinations that were calculated for comparison, and need not be a working process.", "equation": "N–H* + Si(NCO)₄ → N–Si(NCO)₃* + HNCO", "notation": "A star marks what is bound to the surface. NCO is isocyanato.", "surface": "β-Si₃N₄(0001) with 6.0 NH₂ and 6.0 NH per nm²", "molecules": ["Si(NCO)₄, tetrakis(isocyanato)silane", "HNCO, isocyanic acid"], "series": [{"series": "on several surfaces: Si(NCO)₄ binds at X–H and loses NCO as HNCO", "what_changes": "the surface", "here": "β-Si₃N₄(0001) with 6.0 NH₂ and 6.0 NH per nm²"}, {"series": "on β-Si₃N₄(0001) with 6.0 NH₂ and 6.0 NH per nm²: SiL₄ binds at N–H and loses L as HL", "what_changes": "the ligand L", "here": "NCO"}], "method": {"slab": "The slab was cut from the bulk crystal, with five atomic planes. Its lowest layers are held at the bulk's places, and their cut bonds are capped with H. Its top was annealed with the learned potential PET-MAD-S 1.6, and r²SCAN+rVV10 then chose among several forms. The cell has r²SCAN+rVV10's own lattice constants. The crystal's own narrow channels run straight through the slab, to its held back. For this record DFT relaxed all but the 60 held atoms of the slab's 159 (Si₄₅N₆₉H₄₅), in a periodic cell of 13.16 by 13.16 Å at 120° (1.50 nm²) that is 27.5 Å high. Any DFT that went into making the slab beforehand, as for its lattice constants, was done in our DFT code, another plane-wave PAW code.", "dft": "Plane-wave PAW DFT in VASP 6.6.1, with a cutoff of 500 eV, the Γ point alone, Gaussian smearing of 0.01 eV and a dipole correction. Each gas is one molecule in a box, at the same cutoff. The PAW datasets are VASP's C_GW_new, H_GW, N_GW_new, O_GW_new and Si, whose projectors are applied in real space on slabs. Structures were converged on r²SCAN+rVV10's own forces, to 0.03 eV/Å unless a doubt says otherwise, by our optimiser, in which a learned potential only chooses the next point. Each energy is then a single point from a fresh start, with its total moment held at a whole number. Where a closed shell on a slab had orbitals that polarise easily, or a narrow gap, a start with opposed moments was tried too, and a triplet if that won, if the gap was narrow or, in r²SCAN+rVV10, if one atom had filled and empty levels close together. A molecule with a small gap was tried at other total moments. Other methods began from r²SCAN+rVV10's moments, and on a slab kept an open shell's total. The lowest state is given, and that search can miss a lower one. The values in HSE06-D3(BJ), rev-vdW-DF2 and RPBE are such single points on r²SCAN+rVV10's structures, and not those methods' own minima or saddles. RPBE has no dispersion term, so can put a state that dispersion binds, as it does a large adsorbed molecule, far too high. Short launches in RPBE start each run, seed its spins, and print the charges of r²SCAN+rVV10's orbitals, which they then hold still. Their energies and forces, of which VASP can warn, aren't used.", "search": "Paths were searched with the potential PET-MAD (PET-MAD-S 1.6, learned from r²SCAN without spin), with D3(BJ) added. From 8 choices of reacting atoms it relaxed 224 poses with the bonds half made, tried to climb from 32 of them to saddles, and drove the bonds from 20 other starts, and found 28 paths, repeats included. The choices were of these sorts: at an NH₂ bonded to one Si, with that group's own hydrogen; at an NH bonded to two Si, with that group's own hydrogen; at an NH₂ bonded to one Si, whose proton is passed on by an NH bonded to two Si; at an NH bonded to two Si, whose proton is passed on by an NH₂ bonded to one Si. A second learned potential made 179 further searches for saddles and relaxed 200 poses of the adsorbed gas. 3 of the lowest paths were then tried in DFT. The record gives one that runs downhill from the gas if there is one, and otherwise the lowest, preferring those without side reactions. Each saddle has a negative curvature in DFT, and was followed down on both sides. A lower path, or another reaction altogether, may exist. Any barrier between the gas and the path's start wasn't searched for in DFT.", "clusters": "A value “on a cluster” is the slab's in HSE06-D3(BJ), plus the named method's less HSE06-D3(BJ)'s on C4H5N5O4Si2, which is cut from each structure around the reacting atoms, with H on its 3 cut bonds. A gas is its own cluster. Those runs are PySCF's, all-electron and scalar-relativistic (X2C), with density fitting and no counterpoise correction. The functionals are in x2c-TZVPPall with added diffuse functions, and the VV10 and rVV10 terms are evaluated on densities that were converged without them. Whatever the cluster leaves out, such as most of a molecule's binding by dispersion, stays the hybrid's. As a test of the cut, the change from r²SCAN+rVV10 to HSE06-D3(BJ) in the barrier differs by 0.02 eV between cluster and slab, or 9% of that value. In six other cases, ωB97M-V's values on a cluster lay a mean 0.07 eV (6%) from its values on the whole slab in our DFT code, mostly binding more, and 0.19 eV (25%) for one adsorption.", "zero_point_terms": "They are harmonic, from the vibrations of 17 atoms at and around the reacting bonds, with all the others held. Each is for r²SCAN+rVV10's own states, and needn't suit a method whose value is between others. DFT's are from central differences of 0.03 Å, which soften the turning of an X–H, so that a free H₂'s or HF's reads up to about 200i cm⁻¹. "}, "known_errors": ["This sort of step missed our check against measurements. Against 4 measured apparent activation energies, of silanes with silica's OH and of water with Al–CH₃, with zero-point terms added, r²SCAN+rVV10 was off by 0.27 eV on average (31% of their mean size), and too low in 2. On the same structures the error was 0.26 eV (30%) in HSE06-D3(BJ), 0.28 eV (33%) in rev-vdW-DF2, 0.48 eV (56%) in RPBE. Of 5 differences over 0.3 eV between those cases, r²SCAN+rVV10 had the right sign in 3, and was off by 0.45 eV (55%) on average. One reference was measured in supercritical CO₂, and one is our slope through two measured rates. No barrier of a metal precursor, or on a nitride, was checked. As a rough test of energies, one molecule's ligand exchanges in r²SCAN+rVV10 released this share of a whole cycle's measured heat, which includes the film's condensation: 72% for Al₂O₃. These checks, and any counts of repeated searches, are from calculations in our DFT code, another code. On our DFT code's structures for 81 cases, VASP's barriers and energies differed from that code's by a mean 0.016 eV in r²SCAN+rVV10 (1.4% of their mean size), by 0.009 eV or less in HSE06-D3(BJ) and RPBE (under 1%), and by 0.031 eV in rev-vdW-DF2 (3%). In the 38 quickest of 64 cases that were repeated whole, r²SCAN+rVV10's values differed by a median 0.013 eV (1%). But three of those searches ended with another path or site, and had values up to fourfold, or 1.5 eV, apart.", "In 97 random steps of this kind, searched with one potential, a second search with twice the tries found a path more than 0.1 eV lower, or one with no barrier, in 16, where barriers averaged 0.9 eV. Three slower ones hadn't ended, and neither search can find a mechanism that wasn't among its routes.", "In our DFT code, a finer k-mesh moved barriers and reaction energies by under 0.01 eV on average (under 1%), and by 0.17 eV at most.", "Energies are electronic ones, extrapolated to no smearing, with no zero-point, thermal or entropy terms and no spin–orbit coupling. They hold for this slab and coverage, and the slab's size wasn't varied for this case."], "reacting_bonds": {"site_and_mechanism": "at an NH₂ bonded to one Si, with that group's own hydrogen", "bonds_to_form": ["H137–N163", "Si160–N134"], "bonds_to_break": ["N134–H137", "Si160–N163"]}, "outcome": "Two saddles were found on the path. The path's largest rise is from the path's end to the products apart.", "values": [{"quantity": "barrier", "definition": "The energy of saddle 2 less that of intermediate 2. It's the path's largest rise from a minimum to a later saddle. In RPBE, another of the path's saddles or minima gives a larger value, which is the one given.", "eV": {"r²SCAN+rVV10": 0.24, "HSE06-D3(BJ)": 0.29, "rev-vdW-DF2": 0.28, "RPBE": 0.97, "ωB97M-V on a cluster": 0.21}, "agreement": "The slab's 3 methods with dispersion span 0.05 eV, or 21% of r²SCAN+rVV10's value.", "zero_point_term_to_add_eV": {"r²SCAN+rVV10": -0.03}}, {"quantity": "saddle's energy from the gas", "definition": "The energy of saddle 2 less that of the reactants apart. It's negative where the saddle lies below the gas's level. In ωB97M-V on a cluster, another of the path's saddles or minima gives a larger value, which is the one given.", "eV": {"r²SCAN+rVV10": -0.45, "HSE06-D3(BJ)": -0.5, "rev-vdW-DF2": -0.29, "RPBE": 1.41, "ωB97M-V on a cluster": -0.51}, "agreement": "The slab's 3 methods with dispersion agree on the sign, and span 0.21 eV, or 47% of r²SCAN+rVV10's value. RPBE, without dispersion, has the opposite sign to r²SCAN+rVV10.", "zero_point_term_to_add_eV": {"r²SCAN+rVV10": 0.03}}, {"quantity": "reverse barrier", "definition": "The energy of saddle 2 less that of the path's end. It's the largest such rise on the way back from the path's end. In ωB97M-V on a cluster, another of the path's saddles or minima gives a larger value, which is the one given.", "eV": {"r²SCAN+rVV10": 0.6, "HSE06-D3(BJ)": 0.61, "rev-vdW-DF2": 0.6, "RPBE": 0.9, "ωB97M-V on a cluster": 0.63}, "agreement": "The slab's 3 methods with dispersion span 0.01 eV, or 2% of r²SCAN+rVV10's value.", "zero_point_term_to_add_eV": {"r²SCAN+rVV10": 0.03}}, {"quantity": "largest rise", "definition": "Each method's own largest rise from one state to a later one, between the reactants and the products, among the states that it calculated. In r²SCAN+rVV10 it's from the path's end to the products apart.", "eV": {"r²SCAN+rVV10": 0.53, "HSE06-D3(BJ)": 0.48, "rev-vdW-DF2": 0.42, "RPBE": 1.41, "ωB97M-V on a cluster": 0.51}, "agreement": "The slab's 3 methods with dispersion span 0.11 eV, or 21% of r²SCAN+rVV10's value.", "zero_point_term_to_add_eV": {"r²SCAN+rVV10": -0.05}}, {"quantity": "adsorption energy", "definition": "The energy of intermediate 2 less that of the reactants apart. It's negative where the gas binds. In that state N134–Si160 formed already, though none of the step's bonds has parted. Only places near the reacting sites were searched.", "eV": {"r²SCAN+rVV10": -0.69, "HSE06-D3(BJ)": -0.79, "rev-vdW-DF2": -0.57, "RPBE": 1.0, "ωB97M-V on a cluster": -0.78}, "agreement": "The slab's 3 methods with dispersion agree on the sign, and span 0.22 eV, or 32% of r²SCAN+rVV10's value. RPBE, without dispersion, has the opposite sign to r²SCAN+rVV10.", "zero_point_term_to_add_eV": {"r²SCAN+rVV10": 0.05}}, {"quantity": "reaction energy", "definition": "The energy of the products apart less that of the reactants apart. It's negative where the step releases energy. The surface after was relaxed from this path's end, and may not be in its lowest form.", "eV": {"r²SCAN+rVV10": -0.52, "HSE06-D3(BJ)": -0.63, "rev-vdW-DF2": -0.46, "RPBE": 0.34, "ωB97M-V on a cluster": -0.62}, "agreement": "The slab's 3 methods with dispersion agree on the sign, and span 0.17 eV, or 33% of r²SCAN+rVV10's value. RPBE, without dispersion, has the opposite sign to r²SCAN+rVV10.", "zero_point_term_to_add_eV": {"r²SCAN+rVV10": -0.06}}, {"quantity": "reaction energy before anything leaves", "definition": "The energy of the path's end less that of the reactants apart.", "eV": {"r²SCAN+rVV10": -1.05, "HSE06-D3(BJ)": -1.11, "rev-vdW-DF2": -0.89, "RPBE": 0.5, "ωB97M-V on a cluster": -1.13}, "agreement": "The slab's 3 methods with dispersion agree on the sign, and span 0.22 eV, or 21% of r²SCAN+rVV10's value. RPBE, without dispersion, has the opposite sign to r²SCAN+rVV10.", "zero_point_term_to_add_eV": {"r²SCAN+rVV10": 0.0}}, {"quantity": "desorption energy of what leaves", "definition": "The energy of the products apart less that of the path's end. It includes the surface's relaxation afterwards, and no barrier to it was searched for.", "eV": {"r²SCAN+rVV10": 0.53, "HSE06-D3(BJ)": 0.48, "rev-vdW-DF2": 0.42, "RPBE": -0.17, "ωB97M-V on a cluster": 0.51}, "agreement": "The slab's 3 methods with dispersion agree on the sign, and span 0.11 eV, or 21% of r²SCAN+rVV10's value. RPBE, without dispersion, has the opposite sign to r²SCAN+rVV10.", "zero_point_term_to_add_eV": {"r²SCAN+rVV10": -0.05}}], "rate_constants": {"about": "log₁₀ of rates in s⁻¹ over one saddle at one site, by harmonic transition-state theory. Each takes its method's energies, and r²SCAN+rVV10's quantum vibrations of the atoms that the zero-point terms cover, with those under 50 cm⁻¹ raised to that. The spread is that of the methods with dispersion. It isn't the whole error, since tunnelling, other paths, anharmonic motion and the other atoms' entropy are left out. None is given where a barrier is too low for the theory, or from a molecule that the method binds by under 3kT. They haven't been checked against measurements, and aren't rates of growth or etching.", "tables": [{"of": "From the gas over saddle 2. It's for a free site and an ideal gas at 1 Torr, and holds while adsorbed molecules mostly desorb again. None is given where they would mostly fill the site. In ωB97M-V on a cluster another saddle or minimum gives a larger rise, so there the step is probably slower.", "rates": [{"celsius": 100, "log10_per_second": {"r²SCAN+rVV10": 2.4, "HSE06-D3(BJ)": 3.1, "rev-vdW-DF2": 0.2, "RPBE": -22.7, "ωB97M-V on a cluster": 3.9}, "spread_in_decades": 3.7}, {"celsius": 200, "log10_per_second": {"r²SCAN+rVV10": 1.2, "HSE06-D3(BJ)": 1.7, "rev-vdW-DF2": -0.5, "RPBE": -18.6, "ωB97M-V on a cluster": 2.4}, "spread_in_decades": 2.9}, {"celsius": 300, "log10_per_second": {"r²SCAN+rVV10": 0.4, "HSE06-D3(BJ)": 0.9, "rev-vdW-DF2": -1.0, "RPBE": -15.9, "ωB97M-V on a cluster": 1.4}, "spread_in_decades": 2.4}, {"celsius": 400, "log10_per_second": {"r²SCAN+rVV10": -0.1, "HSE06-D3(BJ)": 0.3, "rev-vdW-DF2": -1.3, "RPBE": -14.0, "ωB97M-V on a cluster": 0.8}, "spread_in_decades": 2.1}]}, {"of": "From intermediate 2 over saddle 2. The molecule can desorb instead, so this doesn't rank gases by how readily they react. In RPBE another saddle or minimum gives a larger rise, so there the step is probably slower. Another stretch of the step rises by more than this barrier, so the whole step can be slower.", "rates": [{"celsius": 100, "log10_per_second": {"r²SCAN+rVV10": 9.6, "HSE06-D3(BJ)": 8.9, "rev-vdW-DF2": 9.0, "RPBE": null, "ωB97M-V on a cluster": 9.9}, "spread_in_decades": 1.0}, {"celsius": 200, "log10_per_second": {"r²SCAN+rVV10": 10.2, "HSE06-D3(BJ)": 9.7, "rev-vdW-DF2": 9.8, "RPBE": null, "ωB97M-V on a cluster": 10.5}, "spread_in_decades": 0.8}, {"celsius": 300, "log10_per_second": {"r²SCAN+rVV10": 10.6, "HSE06-D3(BJ)": 10.2, "rev-vdW-DF2": 10.3, "RPBE": null, "ωB97M-V on a cluster": 10.8}, "spread_in_decades": 0.6}, {"celsius": 400, "log10_per_second": {"r²SCAN+rVV10": 10.9, "HSE06-D3(BJ)": 10.6, "rev-vdW-DF2": 10.6, "RPBE": null, "ωB97M-V on a cluster": 11.1}, "spread_in_decades": 0.5}]}, {"of": "Backwards from the path's end over saddle 2. The molecule can desorb instead, so this doesn't rank gases by how readily they react. In ωB97M-V on a cluster another saddle or minimum gives a larger rise, so there the step is probably slower.", "rates": [{"celsius": 100, "log10_per_second": {"r²SCAN+rVV10": 3.2, "HSE06-D3(BJ)": 3.1, "rev-vdW-DF2": 3.2, "RPBE": null, "ωB97M-V on a cluster": 3.6}, "spread_in_decades": 0.5}, {"celsius": 200, "log10_per_second": {"r²SCAN+rVV10": 4.9, "HSE06-D3(BJ)": 4.8, "rev-vdW-DF2": 4.9, "RPBE": null, "ωB97M-V on a cluster": 5.2}, "spread_in_decades": 0.4}, {"celsius": 300, "log10_per_second": {"r²SCAN+rVV10": 6.0, "HSE06-D3(BJ)": 6.0, "rev-vdW-DF2": 6.1, "RPBE": null, "ωB97M-V on a cluster": 6.3}, "spread_in_decades": 0.3}, {"celsius": 400, "log10_per_second": {"r²SCAN+rVV10": 6.8, "HSE06-D3(BJ)": 6.8, "rev-vdW-DF2": 6.8, "RPBE": null, "ωB97M-V on a cluster": 7.1}, "spread_in_decades": 0.3}]}]}, "notes": ["N134–H137 parted between intermediate 3 and the path's end, along a rough scan that rose by 0.01 eV at most and stayed below the highest saddle.", "Where two minima follow each other on the path, the saddle between them wasn't located. They can differ in conformation or in bonding.", "A separate search over sites and conformers found no product of this equation alone that lies more than 0.05 eV below this path's.", "HSE06-D3(BJ)'s exact exchange is on VASP's coarser grid (PRECFOCK = Fast). "], "states": {"about": "All of these are r²SCAN+rVV10's, unless a key names another method. An atom's number is its place in the cell, and a bonded neighbour is any atom within about 1.3 times the sum of the covalent radii, which at a saddle can be a mere contact. Energies count from the surface before the step, with any arriving gas far away. An imaginary wavenumber is from DFT's curvature along a direction that the optimiser's model gave, so its size is roughly a lower limit. Stiff vibrations are the harmonic ones above 1300 cm⁻¹, of the atoms around the reacting bonds alone. A slab's gap and edges are those of the whole thin slab at its k-points, surface states and underside included, so they aren't the material's own. Where a molecule has no bound empty level, its LUMO is a state of its box. The dipole is the whole cell's, and is positive where its positive end is on top. Bader's charges are from VASP's smooth valence density, in basins that critic2 found, and in tests lay up to 0.23 e from those of our DFT code (about 6% of Si's, and 10% of H's). ", "in_order": [{"state": "the surface before the step", "is": "a minimum", "lengths_Å": {"N134–H137": 1.01}, "stiff_vibrations_per_cm": [1526, 3502, 3602], "bonded_neighbours_Å": {"N134": "H140 1.01, H137 1.01, Si86 1.73", "H137": "N134 1.01"}, "bader_charges_e": {"N134": -1.65, "H137": 0.41}, "gap_eV": {"r²SCAN+rVV10": 3.7, "HSE06-D3(BJ)": 4.14}, "band_edges_from_the_vacuum_eV": {"r²SCAN+rVV10": {"highest_filled": -4.24, "lowest_empty": -0.54}, "HSE06-D3(BJ)": {"highest_filled": -4.87, "lowest_empty": -0.73}}, "dipole_e_Å": 0.75}, {"state": "the arriving gas", "is": "a molecule of SiC₄N₄O₄", "lengths_Å": {"Si160–N163": 1.69}, "stiff_vibrations_per_cm": [1497, 1502, 1505, 1507, 2376, 2377, 2382, 2441], "bonded_neighbours_Å": {"Si160": "N169 1.68, N172 1.68, N166 1.68, N163 1.69", "N163": "C162 1.20, Si160 1.69"}, "bader_charges_e": {"Si160": 3.19, "N163": -1.76}, "homo_lumo_gap_eV": {"r²SCAN+rVV10": 6.77, "HSE06-D3(BJ)": 7.72}}, {"state": "the path's start", "is": "a minimum", "energy_eV": -0.6, "lengths_Å": {"H137–N163": 3.31, "Si160–N134": 3.47, "N134–H137": 1.02, "Si160–N163": 1.7}, "bonded_neighbours_Å": {"N134": "H137 1.02, H140 1.02, Si86 1.74", "H137": "N134 1.02", "Si160": "N169 1.68, N172 1.69, N166 1.70, N163 1.70", "N163": "C162 1.20, Si160 1.70"}, "bader_charges_e": {"N134": -1.64, "H137": 0.41, "Si160": 3.19, "N163": -1.75, "sum over the atoms from the gas": -0.05}, "gap_eV": {"r²SCAN+rVV10": 3.23, "HSE06-D3(BJ)": 3.99}, "dipole_e_Å": 0.42}, {"state": "saddle 1", "is": "a saddle", "energy_eV": -0.49, "lengths_Å": {"H137–N163": 2.62, "Si160–N134": 2.65, "N134–H137": 1.02, "Si160–N163": 1.7}, "angles_deg": {"N134–H137–N163": 90, "Si160–N163–H137": 83, "H137–N134–Si160": 96, "N163–Si160–N134": 77}, "bonded_neighbours_Å": {"N134": "H137 1.02, H140 1.02, Si86 1.75", "H137": "N134 1.02", "Si160": "N169 1.69, N166 1.70, N163 1.70, N172 1.72", "N163": "C162 1.20, Si160 1.70"}, "bader_charges_e": {"N134": -1.63, "H137": 0.42, "Si160": 3.19, "N163": -1.75}, "gap_eV": {"r²SCAN+rVV10": 3.61, "HSE06-D3(BJ)": 4.29}, "dipole_e_Å": 0.02}, {"state": "intermediate 1", "is": "a minimum", "energy_eV": -0.68, "lengths_Å": {"H137–N163": 2.4, "Si160–N134": 2.0, "N134–H137": 1.02, "Si160–N163": 1.74}}, {"state": "intermediate 2", "is": "a minimum", "energy_eV": -0.69, "lengths_Å": {"H137–N163": 2.28, "Si160–N134": 1.82, "N134–H137": 1.03, "Si160–N163": 1.88}, "bonded_neighbours_Å": {"N134": "H137 1.03, H140 1.06, Si86 1.81, Si160 1.82", "H137": "N134 1.03", "Si160": "N172 1.74, N166 1.75, N169 1.80, N134 1.82, N163 1.88", "N163": "C162 1.19, Si160 1.88"}, "bader_charges_e": {"N134": -1.84, "H137": 0.5, "Si160": 3.18, "N163": -1.69}, "gap_eV": {"r²SCAN+rVV10": 4.35, "HSE06-D3(BJ)": 5.0}, "dipole_e_Å": -0.44}, {"state": "saddle 2", "is": "a saddle", "energy_eV": -0.45, "lengths_Å": {"H137–N163": 2.07, "Si160–N134": 1.79, "N134–H137": 1.04, "Si160–N163": 2.51}, "angles_deg": {"N134–H137–N163": 113, "Si160–N163–H137": 58, "H137–N134–Si160": 103, "N163–Si160–N134": 74}, "bonded_neighbours_Å": {"N134": "H137 1.04, H140 1.07, Si160 1.79, Si86 1.82", "H137": "N134 1.04", "Si160": "N172 1.70, N166 1.70, N169 1.72, N134 1.79", "N163": "C162 1.19"}, "bader_charges_e": {"N134": -1.88, "H137": 0.53, "Si160": 3.15, "N163": -1.53}, "gap_eV": {"r²SCAN+rVV10": 4.09, "HSE06-D3(BJ)": 4.93}, "dipole_e_Å": -0.3}, {"state": "intermediate 3", "is": "a minimum", "energy_eV": -0.5, "lengths_Å": {"H137–N163": 1.58, "Si160–N134": 1.77, "N134–H137": 1.1, "Si160–N163": 2.96}}, {"state": "the path's end", "is": "a minimum", "energy_eV": -1.05, "lengths_Å": {"H137–N163": 1.04, "Si160–N134": 1.68, "N134–H137": 3.7, "Si160–N163": 3.63}, "bonded_neighbours_Å": {"N134": "H140 1.03, Si160 1.68, Si86 1.73", "H137": "N163 1.04", "Si160": "N134 1.68, N169 1.70, N172 1.71, N166 1.71", "N163": "H137 1.04, C162 1.21"}, "bader_charges_e": {"N134": -2.06, "H137": 0.55, "Si160": 3.16, "N163": -1.47}, "gap_eV": {"r²SCAN+rVV10": 4.13, "HSE06-D3(BJ)": 4.79}, "dipole_e_Å": -0.14}, {"state": "the surface after the step", "is": "a minimum", "lengths_Å": {"Si160–N134": 1.67}, "stiff_vibrations_per_cm": [1476, 1484, 1494, 2360, 2366, 2412, 3103], "bonded_neighbours_Å": {"N134": "H140 1.04, Si160 1.67, Si86 1.73", "Si160": "N134 1.67, N169 1.70, N172 1.70, N166 1.71"}, "bader_charges_e": {"N134": -2.07, "Si160": 3.16}, "gap_eV": {"r²SCAN+rVV10": 3.92, "HSE06-D3(BJ)": 4.5}, "band_edges_from_the_vacuum_eV": {"r²SCAN+rVV10": {"highest_filled": -4.93, "lowest_empty": -1.01}, "HSE06-D3(BJ)": {"highest_filled": -5.53, "lowest_empty": -1.03}}, "dipole_e_Å": 0.19}, {"state": "the leaving gas", "is": "a molecule of CHNO", "lengths_Å": {"H137–N163": 1.01}, "stiff_vibrations_per_cm": [1329, 2335, 3653], "bonded_neighbours_Å": {"H137": "N163 1.01", "N163": "H137 1.01, C162 1.21"}, "bader_charges_e": {"H137": 0.54, "N163": -1.45}, "homo_lumo_gap_eV": {"r²SCAN+rVV10": 6.99, "HSE06-D3(BJ)": 7.81}}]}, "structures": {"about": "Positions in Å of the reacting groups and the atoms that hold them, with the vacuum along +z. The slab is periodic in its plane, so two bonded atoms may be printed a cell apart. The minima and saddles are r²SCAN+rVV10's.", "the path's start": "Si86 1.54 9.81 13.03; N134 1.91 8.96 14.50; H137 2.90 8.86 14.66; H140 1.55 8.01 14.43; Si160 0.56 9.26 17.69; O161 4.17 10.06 16.53; C162 3.14 9.98 17.06; N163 2.11 9.95 17.69; O164 1.95 5.71 17.01; C165 1.31 6.68 17.11; N166 0.59 7.64 17.20; O167 -2.30 11.63 16.44; C168 -1.41 10.89 16.59; N169 -0.50 10.12 16.71; O170 0.31 9.64 21.60; C171 0.18 9.48 20.45; N172 -0.01 9.31 19.28", "saddle 1": "Si86 1.54 9.82 13.01; N134 1.93 8.92 14.47; H137 2.93 8.79 14.55; H140 1.56 7.98 14.34; Si160 1.49 9.36 17.04; O161 5.29 10.37 16.98; C162 4.13 10.26 16.89; N163 2.94 10.21 16.75; O164 2.29 5.42 16.93; C165 1.96 6.54 16.92; N166 1.58 7.67 16.91; O167 -1.91 11.24 16.71; C168 -0.91 10.66 16.58; N169 0.11 10.05 16.38; O170 1.88 9.43 21.01; C171 1.60 9.50 19.88; N172 1.25 9.59 18.73", "saddle 2": "Si86 1.53 9.87 12.95; N134 2.07 8.86 14.36; H137 3.10 8.82 14.32; H140 1.84 7.86 14.04; Si160 1.74 9.09 16.10; O161 6.02 6.73 16.15; C162 4.97 7.31 16.07; N163 3.93 7.88 15.96; O164 2.16 5.45 17.09; C165 1.80 6.55 16.97; N166 1.32 7.65 16.90; O167 -1.47 11.24 17.02; C168 -0.62 10.58 16.58; N169 0.23 9.90 16.06; O170 5.06 10.49 17.30; C171 3.94 10.31 17.05; N172 2.75 10.25 16.83", "the path's end": "Si86 1.52 9.82 13.01; N134 1.94 8.88 14.40; H137 4.42 6.37 15.49; H140 1.83 7.89 14.16; Si160 1.82 9.20 16.04; O161 6.97 7.14 17.02; C162 5.87 7.04 16.60; N163 4.72 7.02 16.24; O164 2.07 5.42 17.08; C165 1.87 6.57 16.97; N166 1.62 7.74 16.90; O167 -1.71 10.92 16.87; C168 -0.62 10.54 16.66; N169 0.51 10.20 16.46; O170 5.49 10.07 17.13; C171 4.34 10.02 16.89; N172 3.16 10.06 16.66"}, "run_times": ["search for the step's paths with the learned potential PET-MAD and D3(BJ) (172 atoms): 15,309 s on 16 vCPUs (AMD EPYC).", "first guesses at the step's saddles with the learned potential PET-MAD and D3(BJ) (172 atoms): 848 s on 16 vCPUs (AMD EPYC).", "searches for saddles and their ends with a learned potential, and not DFT, 3 runs (172 atoms): 46 to 778 s each on one shared H100.", "relaxations with a learned potential, and not DFT, 2 runs (168 to 172 atoms): 57 to 67 s each on one shared H100.", "checks of the proposed structures with the learned potential PET-MAD and D3(BJ), 2 runs (172 atoms): 81 to 666 s each on 8 vCPUs (AMD EPYC).", "search for the lowest product with the learned potential PET-MAD and D3(BJ) (172 atoms): 1,129 s on 16 vCPUs (AMD EPYC).", "single points of a molecule or a capped cluster in HSE06-D3(BJ), ωB97M-V, r²SCAN+rVV10, in a triple-zeta basis, in PySCF, 2 runs (4 to 7 atoms): 21 to 25 s each on 8 vCPUs (AMD EPYC).", "single points of a molecule or a capped cluster in HSE06-D3(BJ), ωB97M-V, r²SCAN+rVV10, in a triple-zeta basis, in PySCF, 7 runs (13 to 20 atoms): 111 to 228 s each on 16 vCPUs (AMD EPYC, Intel Xeon)."]}